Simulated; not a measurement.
{"formula": "Mg2SeS", "space_group": "R-3m", "property": "electronic permittivity and Born charges", "method": {"name": "HSE06 perturbation theory, with the ions held, on the structure from r²SCAN", "program": "dft", "known_error": "In our tests of HSE06 on 19 crystals without moments, the electronic permittivity was typically 2% from the measured one, and at worst 35% too low."}, "notes": ["The indices and the reflectance, at normal incidence, hold well below the gap and above the vibrations, and the polarisability is by Clausius and Mossotti's relation. A single permittivity is a mean over directions, and the single index and the reflectance follow from the mean electronic permittivity. The principal indices are listed lowest first, and the birefringence is their spread.", "Tensors have x along a and y in the plane of a and b, and a Born tensor is that of the atom at its site's listed position, with a row for each direction of the field.", "The structure's stability wasn't tested in HSE06.", "The remaining notes are on the crystal's structure and ground state.", "The gap in r²SCAN is typically 20 to 30% too narrow, by our tests."], "values": {"electronic_permittivity": 5.42, "refractive_index": 2.33, "principal_refractive_indices": [2.323, 2.332, 2.332], "birefringence": 0.009, "reflectance_below_the_gap": 0.159, "electronic_polarisability_Å3_per_formula_unit": 10.8, "electronic_permittivity_tensor": [[5.44, 0, 0], [0, 5.44, 0], [0, 0, 5.4]], "born_charges_e": [{"site": "Mg", "mean": 2.39, "tensor": [[2.39, 0, 0], [0, 2.39, 0], [0, 0, 2.4]]}, {"site": "Se", "mean": -2.33, "tensor": [[-2.35, 0, 0], [0, -2.35, 0], [0, 0, -2.28]]}, {"site": "S", "mean": -2.45, "tensor": [[-2.42, 0, 0], [0, -2.42, 0], [0, 0, -2.51]]}]}, "structure": {"cell": {"a": 3.775, "c": 18.497}, "sites": [["Mg", "6c", 0, 0, 0.2469], ["Se", "3a", 0, 0, 0], ["S", "3b", 0, 0, 0.5]], "relaxed_in": "r²SCAN", "starting_structure": "a calculated one from the Alexandria database"}, "ground_state": {"method": "r²SCAN", "program": "dft", "energy_above_hull_meV_per_atom": 19, "magnetic_order": "none"}, "run_times": {"this_property": ["HSE06 single point (4 atoms, 32 k-points): 5 s on 16 vCPUs (AMD EPYC).", "HSE06 DFPT permittivity and Born charges with their ground state (4 atoms, 32 k-points, 256-point k-mesh for the field's response in a reduced basis, 864-point k-mesh for the sum of the electric susceptibility, 48-point k-mesh for the exact exchange in that response): 4.0 min on 16 vCPUs (AMD EPYC).", "Together these used 66 vCPU-minutes."]}}